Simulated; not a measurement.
{"formula": "KRhF6", "space_group": "R-3", "property": "lattice thermal conductivity", "of": {"temperature_K": 300}, "method": {"name": "the phonons' Boltzmann equation with three-phonon, four-phonon and isotope scattering but none by spins, and wave-like tunnelling between branches, on forces from r²SCAN", "program": "The DFT code, phono3py 4.13 and FourPhonon 1.3, with our own scripts for the force constants", "known_error": "Our test against measurement left out runs that failed such a check."}, "notes": ["The crystal is taken as perfectly ordered, and any mixing of its elements on one kind of site, as in a solid solution, would usually lower the conductivity, and greatly if their masses differ widely.", "Wavevectors q are in the reciprocal axes of the conventional cell.", "The remaining notes are on the crystal's structure and ground state.", "r²SCAN can choose the wrong magnetic order, or give one to a crystal that really has none."], "caution": "Some of these results are doubtful; see the notes after them.", "structure": {"cell": {"a": 7.405, "c": 7.244}, "sites": [["K", "3a", 0, 0, 0], ["Rh", "3b", 0, 0, 0.5], ["F", "18f", 0.0639, 0.2288, 0.651]], "relaxed_in": "r²SCAN", "starting_structure": "a calculated one from the Materials Project"}, "values": {"conductivity_W_per_m_K": null}, "ground_state": {"method": "r²SCAN", "program": "dft", "energy_above_hull_meV_per_atom": 0, "magnetic_order": "antiferromagnetic"}, "notes_on_the_results": {"notes": ["Those differ slightly, which adds to the error of any difference between the runs, and can by itself fail a check.", "The conductivity isn't settled, since the fitted force constants miss the cubic forces by 27.6%, where the limit is 25%. That is a failure of the fit, which in a magnet or a metal can come of the electrons changing their state as the atoms move.", "Its phonons' widths are on average 27.0% of their frequencies, counting none as over 100%, where we trust this perturbation theory only up to 8%. Without four-phonon scattering, whose calculated rates are unsure once they are so high, the mean width would be 8.8%. The solution itself came to 0.53 W/(m K), as a mean over directions. That and the figures below may be far off, and count as no values. In our tests, crystals that were too anharmonic mostly came out at 0.4 to 0.9 times their measured conductivities, but CuI at 4 times. The force constants were fitted to the forces in 78 randomly displaced supercells, with Born charges found by perturbation theory with PBEsol+U, on the crystal as relaxed in that, with a U of 3.5 eV on Rh.", "By direction, the solution came to 0.53 W/(m K) in the plane of a and b, and 0.52 along c.", "The forces are those of the antiferromagnetic state that was calculated, at 0 K. Its spins then have less symmetry than the crystal, so the fit averages the force constants over their domains, and misses the harmonic forces by 4.8%. Heat that the spins carry is left out, and so is their scattering of phonons. That scattering would lower the lattice's part, above all where the spins are disordered. In our test at 300 K, MnF₂, MnO and MnTe, and NiO and Fe₂O₃ with a U, came out at 0.7 to 1.4 times their measured conductivities, but Cr₂O₃ at 3.4 times.", "The heat capacity is 2.43 MJ/(m³ K). In displacements as large as classical thermal motion's, the cubic forces are 18% of the harmonic ones. The strongest bonds set that figure, which says little of a loosely held atom. Over all the modes, most of which carry little heat, the phonons' widths are on average 27.0% of their frequencies, and would be 8.8% without four-phonon scattering. Four-phonon collisions make 42% of the scattering of those that carry the heat.", "Half of the heat is carried by phonons below 41 cm⁻¹, and nine tenths below 489, in a spectrum that reaches 689 and whose widest gap runs from 302 to 463. Half is carried by free paths of over 1.3 nm, in modes that hold 1.4% of the heat capacity. Half is carried by phonons that are faster than 1.7 km/s, and half by those that live longer than 0.78 ps. These medians follow whichever modes still carry the heat, so more scattering can raise them.", "By frequency, in steps of 100 cm⁻¹ from zero, the shares of the heat are 70, 3, 9, 0, 10, 1 and 7%. By branch, counted from the lowest at each wavevector, the first 6 carry 17, 20, 28, 1, 1 and 2%, and the other 18 together 30%.", "These are the 8 modes with the largest shares of the heat on this mesh of 1,323 wavevectors, each with its number of equivalent wavevectors, its frequency, speed and lifetime, and their joint share: branch 3 at q = (1/7, 0, 0), ×6, 24 cm⁻¹, 3.2 km/s, 3.1 ps, 5.1%; branch 3 at q = (1/7, 0, 1/9), ×6, 28 cm⁻¹, 3.0 km/s, 2.9 ps, 3.3%; branch 3 at q = (0, 1/7, 1/9), ×6, 26 cm⁻¹, 2.9 km/s, 3.1 ps, 3.2%; branch 2 at q = (1/7, 0, 0), ×6, 14 cm⁻¹, 1.9 km/s, 4.5 ps, 2.7%; branch 3 at q = (0, 0, 1/9), ×2, 19 cm⁻¹, 3.5 km/s, 4.6 ps, 2.1%; branch 1 at q = (0, 1/7, 1/9), ×6, 15 cm⁻¹, 2.0 km/s, 3.1 ps, 1.6%; branch 3 at q = (0, 1/7, 2/9), ×6, 38 cm⁻¹, 2.9 km/s, 1.9 ps, 1.6%; branch 2 at q = (1/7, 0, 1/9), ×6, 16 cm⁻¹, 2.2 km/s, 2.3 ps, 1.5%. The modes nearest Γ also stand for the longer waves that the mesh misses, so their shares, and those of the lowest frequencies, depend on the mesh. The four-phonon rates are sampled at random, so the lifetime and share of a mode that is scattered mostly that way can be far off.", "It would be 66% higher without four-phonon scattering, the same with one isotope of each element, and the same by relaxation times, which treat every collision as resisting the flow. Tunnelling between modes gives 62% of it, or 0.33 W/(m K), which is left out of the shares of the heat above. Our own correction for the longest sound waves, which phono3py's mesh samples poorly, gives 4% of the conductivity. In grains of 100 nm, whose walls scatter every phonon, it is 0.52 W/(m K), or 98% as much. That includes 0.33 W/(m K) of tunnelling, which was calculated again with the walls' scattering added to the modes' widths. Of the heat in those grains, tunnelling aside, half is carried below 41 cm⁻¹ and nine tenths below 490, and the lowest three branches carry 64%. With tunnelling, the conductivity within such a grain is 0.53 W/(m K) along a, 0.53 along b and 0.52 along c. Tunnelling isn't calculated again for the mean values without four-phonon scattering and with one isotope of each element, but is held at 0.33 W/(m K).", "By the fitted force constants, the lowest optical mode at Γ is 73 cm⁻¹, moving the atoms mostly perpendicular to c, with 100% of its kinetic energy on F; and the lowest mode of the waves that double the cell, at q = (0, 1/2, 1), is 47 cm⁻¹, moving the atoms mostly along c, with 43% of its kinetic energy on F, 40% on Rh and 17% on K. A mode can be low because its atoms are heavy, so these shares needn't show which atom is held most loosely.", "At 300 K its phonons are strongly damped. Heat then also shifts their frequencies, which is left out, and can change the value by a third or more.", "A separate calculation of its harmonic spectrum, by frozen waves, found no imaginary mode at its own wavevectors.", "The remaining notes are on the crystal's structure and ground state.", "In its magnetic order, a distortion strains the crystal by up to 1.1% and shifts atoms by up to 0.03 Å, which is averaged out in the structure that is given.", "Without a U, the gap in r²SCAN of a compound with moments on an open d shell can be several times too narrow.", "The ground state leaves out spin–orbit coupling, which is strong on Rh, and can change or remove the moments, and with them the order and any gap."]}, "run_times": {"this_property": ["Drawing of randomly displaced supercells: 2 s on 4 vCPUs (AMD EPYC).", "r²SCAN single point, 83 runs (spin-polarised): from 61 s (64 atoms, 18 k-points) to 6.9 min (80 atoms, 48 k-points) on 16 vCPUs (AMD EPYC), summing to 3.5 h.", "r²SCAN single point, with its SCF unconverged, 4 runs (spin-polarised): from 14 min (64 atoms, 3×3×3 k-mesh) to 24 min (80 atoms, 24 k-points) on 16 vCPUs (AMD EPYC), summing to 73 min.", "r²SCAN single point, 5 runs (spin-polarised): from 11 min (64 atoms, 18 k-points) to 2.2 h (80 atoms, 24 k-points) on 32 vCPUs (AMD EPYC), summing to 4.0 h.", "PBEsol+U single point, 4 runs (16 atoms, spin-polarised): from 9 s (24 k-points, light settings) to 17 s (48 k-points) on 4 vCPUs (AMD EPYC), summing to 55 s.", "PBEsol+U single point, 2 runs (16 atoms, spin-polarised): 18 s (160 k-points) and 23 s (192 k-points) on 16 vCPUs (AMD EPYC).", "PBEsol+U search for the lowest filling of the orbitals, 2 runs (16 atoms, 12 k-points, spin-polarised, light settings): 8 to 39 s each on 4 vCPUs (AMD EPYC).", "PBEsol+U relaxation (16 atoms, 80 k-points, spin-polarised, 8 steps): 22 s on 16 vCPUs (AMD EPYC).", "PBEsol+U single point with band energies, 2 runs (16 atoms, 160 k-points, spin-polarised): 18 s (bands at 76 k-points) and 28 s (bands at 302 k-points) on 16 vCPUs (AMD EPYC).", "PBEsol+U DFPT permittivity and Born charges with their ground state (16 atoms, 160 k-points, further k-points of its own for the field's response, spin-polarised): 1.8 min on 16 vCPUs (AMD EPYC).", "phono3py and FourPhonon, phonon Boltzmann transport with three-phonon scattering and randomly sampled four-phonon processes, after a fit of force constants to given forces (8 atoms, 1,323 three-phonon q-points): 3.9 min on 16 vCPUs (Intel Xeon).", "Together these used 206 vCPU-hours."]}}